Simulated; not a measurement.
{"formula": "BiOF", "space_group": "P4/nmm", "property": "orbital make-up of the electronic states", "method": {"name": "r²SCAN, with Löwdin's projections of the states", "program": "our DFT code", "known_error": "In our tests on 61 crystals, our DFT code and VASP agreed within 0.05 eV on a centre and 1 point on a share nine times in ten, but another choice of orbitals often changes a share by 10 to 60% of itself, and typically moves a centre by 0.1 eV, or by 0.3 for an early metal's d and 0.7 for a metal's p."}, "notes": ["Our DFT code projects the states on free atoms' orbitals, made orthogonal by Löwdin's method, and our own script averages over energy, so counts and shares are approximate.", "A shell's centre is the mean energy of the middle 80% of its filled states, over all its element's atoms, and its marks are the means around their 10% and 90% points. Its count includes its share of the bonds, so a formally empty shell has one too.", "What a shell has below the lowest energy that is counted, as in the 2s bands of N, O and F, is left out, so its count can be short.", "Energies are from the valence-band top, and states are counted down to −12 eV, or −17 for Bi 6s. A shell may have gaps between its marks, so its centre is a mean and needn't be a level. Weight in a distant band can pull a mark far out, and the centre too.", "The shares of the highest filled and the lowest empty state are means over any states that are degenerate with them. Those within 0.3 eV can differ, since a flatter band nearby can outweigh that state.", "The rest of the states lies in shells that aren't named, such as most elements' outer s, or in no orbital, as between the atoms.", "These states are calculated without spin–orbit coupling, which would split Bi 6p.", "The remaining notes are on the crystal's structure and ground state.", "With spin–orbit coupling a gap in r²SCAN is usually too narrow, so it needn't be nearer the real one than the gap without."], "structure": {"origin_choice": 2, "cell": {"a": 3.741, "c": 6.217}, "sites": [["Bi", "2c", 0.25, 0.25, 0.2077], ["O", "2a", 0.75, 0.25, 0], ["F", "2c", 0.25, 0.25, 0.6531]], "relaxed_in": "r²SCAN", "starting_structure": "a measured one from the Crystallography Open Database"}, "values": {"filled_shells": {"Bi 6s": {"electrons_per_atom": 1.8, "centre_eV": -7.8, "lower_mark_eV": -9.7, "upper_mark_eV": -0.8}, "Bi 6p": {"electrons_per_atom": 1.2, "centre_eV": -3.38, "lower_mark_eV": -4.9, "upper_mark_eV": -1.0}, "O 2p": {"electrons_per_atom": 5.0, "centre_eV": -2.45, "lower_mark_eV": -6.3, "upper_mark_eV": -0.6}, "F 2p": {"electrons_per_atom": 5.7, "centre_eV": -2.5, "lower_mark_eV": -3.9, "upper_mark_eV": -1.3}}, "shares_within_0.3_eV_of_the_valence_band_top_percent": {"O 2p": 53, "F 2p": 20, "Bi 6s": 17, "Bi 6p": 9, "the rest": 2}, "shares_within_0.3_eV_of_the_conduction_band_bottom_percent": {"Bi 6p": 69, "Bi 6s": 10, "O 2p": 8, "F 2p": 3, "the rest": 10}, "shares_of_the_highest_filled_state_percent": {"O 2p": 56, "F 2p": 21, "Bi 6s": 11, "Bi 6p": 10, "the rest": 2}, "shares_of_the_lowest_empty_state_percent": {"Bi 6p": 69, "Bi 6s": 12, "O 2p": 8, "F 2p": 2, "the rest": 9}}, "ground_state": {"method": "r²SCAN", "program": "our DFT code", "energy_above_hull_meV_per_atom": 0, "magnetic_order": "none"}, "notes_on_the_results": {"notes": ["The remaining notes are on the crystal's structure and ground state.", "Without spin–orbit coupling, a wide gap in r²SCAN of an oxide of Bi is typically within about 10% of the measured edge of absorption."]}, "run_times": {"this_property": ["Our DFT code, r²SCAN single point with density of states (6 atoms, 196 k-points, 2,025-point k-mesh for the density of states): 8 s on 4 vCPUs (AMD EPYC)."]}}